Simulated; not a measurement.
{"formula": "La3Cr2N6", "space_group": "I4/mmm", "property": "surface energy and work function", "of": {"face": "(1 1 0)", "termination": "half a plane of N, with La3Cr2N2 at 1.36 Å beneath it as cut"}, "method": {"name": "r²SCAN on a slab", "program": "dft"}, "notes": ["The cut leaves half of one plane on each side, and a face that ends in a whole plane can have very different values.", "The cut breaks 22.0 La–N (2.59 to 2.73 Å), 14.7 La–Cr (3.14 to 3.40 Å), 14.7 La–La (3.85 to 3.90 Å) and 7.3 Cr–N (1.95 Å) bonds per nm², for the two new faces together.", "The slab is bare and stoichiometric. A learned potential (PET-OMat) chose its cut and starting positions, from which r²SCAN relaxed it.", "The remaining notes are on the crystal's structure and ground state.", "r²SCAN can give a metal moments that are too large, or that the real one lacks, and can choose the wrong order."], "caution": "Some of these results are doubtful; see the notes after them.", "structure": {"cell": {"a": 3.846, "c": 20.055}, "sites": [["La", "2a", 0, 0, 0], ["La", "4e", 0, 0, 0.1802], ["Cr", "4e", 0, 0, 0.3982], ["N", "4e", 0, 0, 0.3066], ["N", "8g", 0, 0.5, 0.0866]], "relaxed_in": "r²SCAN", "starting_structure": "a calculated one from the Materials Project", "slab": {"atoms": 44, "thickness_A": 10.9, "surface_cell": {"a": 5.44, "b": 10.39, "gamma": 105.2}}}, "values": {"surface_energy_J_per_m2": null, "work_function_eV": null}, "ground_state": {"method": "r²SCAN", "program": "dft", "energy_above_hull_meV_per_atom": 111, "magnetic_order": "antiferromagnetic"}, "notes_on_the_results": {"notes": ["The slab, or the cell that it's set against, may not have kept the crystal's state of spins and orbitals. More than 3.5 Å below the face, neighbouring atoms move 0.5 Å against each other as the slab relaxes, so it may no longer be a piece of this crystal. So its figures are unreliable, and none is given as a value."], "on_the_method": {"known_error": "None applies, since it gives no value."}}, "run_times": {"this_property": ["The learned potential PET-OMat, first guess at the structure, which DFT may not use (11 atoms): 10 s on 4 vCPUs (Intel Xeon).", "The learned potential PET-OMat, screening and relaxations of candidate slabs, 4 runs: from 23 s (at most 96 atoms, 1 face) to 4.1 min (at most 96 atoms, 12 faces) on 16 vCPUs, summing to 8.8 min.", "r²SCAN relaxation in a fixed cell, 3 runs (spin-polarised, cell with vacuum): from 44 s (22 atoms, 100 k-points, 9 steps) to 3.8 min (33 atoms, 40 k-points, 7 steps) on 16 vCPUs, summing to 7.4 min.", "r²SCAN single point, 5 runs (spin-polarised): from 48 s (22 atoms, 225 k-points, cell with vacuum) to 6.0 min (33 atoms, 90 k-points, cell with vacuum) on 16 vCPUs, summing to 14 min.", "r²SCAN single point (11 atoms, 1,575 k-points, spin-polarised): 3.1 min on 4 vCPUs (Intel Xeon 6975P-C).", "Together these used 8.2 vCPU-hours.", "These runs were for 3 cuts of its faces together."]}}